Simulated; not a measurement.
{"formula": "Y2Ni2Pt5Ga", "space_group": "P4/mbm", "property": "electric field gradients and quadrupole couplings", "method": {"name": "r²SCAN", "program": "our DFT code", "known_error": "These runs use our DFT code's usual PAW data, as the ground state did."}, "notes": ["The gradients are for atoms at rest. Vzz is the tensor's principal value of largest size. A coupling is the size of eQVzz/h, for the isotope's tabulated quadrupole moment Q (Stone, IAEA, INDC(NDS)-0833, 2021). A site's number counts its element's sites in the structure's order.", "Spin–orbit coupling is left out, which can move the gradients at and beside Pt. In our tests it moved some heavy elements' by next to nothing, and Bi's in Bi₂Se₃ by over half.", "The gradients are those of the magnetic state, whose order, uneven filling of the orbitals or slight distortion can give a site a gradient or an asymmetry that the structure's symmetry forbids. Where it makes a site's atoms differ, the largest is given. An NQR line leaves out the hyperfine field of that order, which would split it."], "caution": "Some of these results are doubtful; see the notes after them.", "structure": {"cell": {"a": 9.182, "c": 3.869}, "sites": [["Y", "4g", 0.1741, 0.6741, 0], ["Ni", "4g", 0.3759, 0.8759, 0], ["Pt", "2c", 0, 0.5, 0.5], ["Pt", "8j", 0.0686, 0.2054, 0.5], ["Ga", "2a", 0, 0, 0]], "relaxed_in": "r²SCAN", "starting_structure": "a calculated one from the Alexandria database"}, "values": {"sites": {"Y": {"Vzz_1e21_V_per_m2": -4.11, "asymmetry": 0.62}, "Ni": {"Vzz_1e21_V_per_m2": 2.99, "asymmetry": 0.21, "isotope": "61Ni", "quadrupole_coupling_size_MHz": 11.7, "highest_NQR_line_MHz": 5.91}, "Pt1": {"Vzz_1e21_V_per_m2": -22.1, "asymmetry": 0.51, "Vzz_axis": "at right angles to c"}, "Pt2": {"Vzz_1e21_V_per_m2": -12.1, "asymmetry": 0.77, "Vzz_axis": "at right angles to c"}, "Ga": {"Vzz_1e21_V_per_m2": -2.04, "asymmetry": 0.0, "isotope": "69Ga", "quadrupole_coupling_size_MHz": 8.45, "highest_NQR_line_MHz": 4.22}}}, "ground_state": {"method": "r²SCAN", "program": "our DFT code", "energy_above_hull_meV_per_atom": 30, "magnetic_order": "ferromagnetic"}, "notes_on_the_results": {"notes": ["By Löwdin's projections in our DFT code, Pt1's d orbitals hold 8.99 electrons, and dxy + dx²−y² − (dxz + dyz)/2 − dz² is +0.09, with z along the axis of Vzz; Pt2's d orbitals hold 9.03 electrons, and dxy + dx²−y² − (dxz + dyz)/2 − dz² is +0.07, with z along the axis of Vzz. These counts move charge from anions to cations, so they compare only between sites with like neighbours, and to about 0.03 electron. A positive imbalance makes Vzz more positive, but uneven p orbitals, which aren't counted, often outweigh it.", "The gradient at Pt1 and Pt2 is what is left of large parts that cancel.", "The gradient at Ni is less sure than the known error says. In our repeats of gradients over 0.3 × 10²¹ V/m² that passed our other checks, our DFT code's and VASP's sizes differed by over a quarter at 17 of 48 sites of Ni, against 4% of the sites of most other elements.", "At Y, Ni and Ga, a coarser mesh of k-points may change the gradient by up to a quarter, or by 0.04 × 10²¹ V/m² where it is small.", "We haven't compared a gradient at Pt1 and Pt2 with measurement, so the known error doesn't cover it.", "The remaining notes are on the crystal's structure and ground state.", "DFT often gives a metal weak moments that the real one lacks, so this one's may not be real."]}, "run_times": {"this_property": ["Our DFT code, r²SCAN single point with electric field gradients (20 atoms, 550 k-points, spin-polarised): 82 s on 16 vCPUs (AMD EPYC).", "Our DFT code, r²SCAN single point with electric field gradients on a coarser k-mesh as a check (20 atoms, 256 k-points, spin-polarised): 3.0 min on 4 vCPUs (Intel Xeon).", "Our DFT code, r²SCAN single point (20 atoms, 256 k-points, spin-polarised): 2.2 min on 16 vCPUs (Intel Xeon).", "Together these used 69 vCPU-minutes."]}}